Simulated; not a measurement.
{"formula": "BaMn2Se3", "space_group": "Cmcm", "property": "refractive index and optical absorption", "method": {"name": "r²SCAN+rVV10 by independent particles, moved to HSE06's gap, without excitons, local fields, phonons or spin–orbit coupling", "program": "dft", "known_error": "We have no test on magnets, and in our tests on 54 other crystals with direct gaps over 1.2 eV, it missed the refractive index measured below the gap by 3% on average."}, "notes": ["In a magnet one shift for all transitions is crude, and those within an ion's own shell, which colour many such crystals, are missing.", "The onsets share the error of HSE06's gap. In our tests on eight chalcogenides of divalent manganese, HSE06 missed the measured gap by 0.3 eV on average, and was about 1 eV too narrow in the one oxide.", "The remaining notes are on the crystal's structure and ground state.", "Without a U, the gap in r²SCAN+rVV10 of a compound with moments on an open d shell can be several times too narrow.", "r²SCAN+rVV10 can choose the wrong magnetic order, or give one to a crystal that really has none."], "structure": {"cell": {"a": 4.179, "b": 14.121, "c": 10.056}, "sites": [["Ba", "4c", 0, 0.2489, 0.25], ["Mn", "4a", 0, 0, 0], ["Mn", "4c", 0, 0.5276, 0.25], ["Se", "4c", 0, 0.9291, 0.25], ["Se", "8f", 0, 0.3706, 0.5515]], "relaxed_in": "r²SCAN+rVV10", "starting_structure": "a calculated one from the Open Quantum Materials Database"}, "values": {"refractive_index_at_long_wavelengths": 2.55, "electronic_permittivity": 6.5, "refractive_index_at_589_nm": 2.78, "refractive_index_at_589_nm_by_polarisation": {"along a": 2.74, "along b": 2.67, "along c": 2.92}, "birefringence_at_long_wavelengths": 0.126, "birefringence_at_589_nm": 0.252, "abbe_number": null, "onset_of_direct_absorption_at_1_per_μm_eV": 2.43, "onset_above_band_gap_eV": 0.34, "onset_of_direct_absorption_at_10_per_μm_eV": 3.16, "direct_absorption_at_589_nm_per_μm": 0, "efficiency_of_an_ideal_solar_cell_0.5_μm_thick_by_direct_absorption_percent": 11.7}, "ground_state": {"method": "r²SCAN+rVV10", "program": "dft", "energy_above_hull_meV_per_atom": 26, "magnetic_order": "antiferromagnetic"}, "notes_on_the_results": {"notes": ["Every transition is moved up by 0.80 eV, which makes the least direct gap 2.15 eV, as in HSE06. The band gap in HSE06 is 2.09 eV, and without phonons nothing is absorbed between the two.", "The transition across r²SCAN+rVV10's least direct gap is forbidden or nearly so: its Kane energy 2|p|²/m is under 0.01 eV. The first transition at that point whose mean Kane energy is 1 eV or more lies 1.03 eV higher.", "Some polarisation reaches 1 per μm at 2.41 eV, and at 2.95 eV all of them do, a spread of 0.53 eV. By axis, it is first reached at 2.65 eV along a, 2.95 eV along b and 2.41 eV along c.", "Up to 9 eV, the mean ε₂, smoothed by 0.1 eV, has peaks of 6.9 at 3.8 eV and 8.4 at 6.3 eV.", "The mean index rises by 0.1556 from 656 to 486 nm, for an Abbe number of 11.4, which doesn't count, since the crystal absorbs at or near those wavelengths.", "Sunlight (AM1.5G) offers 12.7 mA/cm² above the band gap of 2.09 eV, of which a film 500 nm thick on a mirror, with no reflection at its front, absorbs 7.2 by direct transitions. With only the radiative loss of a perfect absorber with that gap, a film's efficiency would be 11.7%."]}, "run_times": {"this_property": ["HSE06 single point with band energies (24 atoms, 12 k-points, bands at 7 k-points, spin-polarised): 53 s on 32 vCPUs (AMD EPYC).", "r²SCAN+rVV10 single point with independent-particle optics (24 atoms, 72 k-points, 344 bands, k·p interpolation between the k-points, spin-polarised): 3.7 min on 16 vCPUs (AMD EPYC).", "r²SCAN+rVV10 single point with independent-particle optics (24 atoms, 72 k-points, 1 k-point for the optics, 96 empty bands, spin-polarised): 64 s on 16 vCPUs (AMD EPYC).", "Together these used 1.7 vCPU-hours."]}}